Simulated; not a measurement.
{"formula": "NdZn", "space_group": "Pm-3m", "property": "relaxed structure and formation energy", "method": {"name": "r²SCAN", "program": "our DFT code", "known_error": "On compounds of trivalent lanthanides with 4f in the core in our tests, it missed measured volumes by 1.5% and five formation enthalpies by 0.1 eV per atom on average. Its competing phases and elements may have used one too. Put on one zero, their energies agreed within 0.13 meV per atom in nine of ten, but about one magnetic run in fifty ended in another state."}, "notes": ["A learned potential took the relaxation's first steps, and DFT finished it. No distortion of lower symmetry was looked for, except any that an order of spins or orbitals brings, so the crystal may be unstable against one.", "The hull is built from a list of measured and predicted phases of these elements, in the same method. Most of those were relaxed by a learned potential and then loosely by DFT, which in a few left the potential's cell as it was.", "The states at the Fermi level are averaged over about 0.1 eV.", "The formation energy is relative to double hcp Nd and hcp Zn.", "Our list of phases has no other structure of this formula, so none was compared.", "Nd is calculated as trivalent, with its 4f electrons held in the core, so their moment and levels are left out. Its PAW file is pslibrary's, regenerated with an added f projector that was set by agreement with VASP.", "Holding 4f in the core leaves false steps in formation energy from one lanthanide to the next. The energy above the hull mostly cancels these steps. A frozen 4f shell overstates the lanthanides' contraction. In our r²SCAN tests against measured cells, insulators' volumes were typically 2% too large with Pr or Nd and 1 to 2% too small with Dy to Tm, against 0.5% too large with Y, La or Lu."], "structure": {"cell": {"a": 3.669}, "sites": [["Nd", "1a", 0, 0, 0], ["Zn", "1b", 0.5, 0.5, 0.5]], "relaxed_in": "r²SCAN", "before_relaxation": {"source": "a measured one from the Crystallography Open Database", "space_group": "Pm-3m", "cell": {"a": 3.657}, "sites": [["Nd", "1a", 0, 0, 0], ["Zn", "1b", 0.5, 0.5, 0.5]]}}, "values": {"formation_energy_eV_per_atom": -0.337, "energy_above_hull_meV_per_atom": 0, "band_gap_eV": 0.0, "states_at_fermi_level_per_eV_per_atom": 1.05, "unenhanced_sommerfeld_coefficient_mJ_per_K2_per_mol_of_atoms": 2.48, "density_g_per_cm3": 7.05, "volume_Å3_per_atom": 24.7, "magnetic_order_without_4f_moments": "none", "dimensions_of_bonding": 3, "is_polar": false, "nearest_neighbours_Å": {"Nd–Zn": 3.18}, "neighbours": {"Nd": "8 Zn at 3.18 Å and 6 Nd at 3.67 Å", "Zn": "8 Nd at 3.18 Å [cube]"}, "shortest_distances_of_other_pairs_Å": {"Zn–Zn": 3.67}, "lowest_mixture_of_other_formulas": [{"formula": "Nd3Zn2", "space_group": "P4/mmm", "share_of_atoms": 0.625, "formation_energy_eV_per_atom": -0.271, "structure_is_from": "Alexandria"}, {"formula": "NdZn2", "space_group": "Imma", "share_of_atoms": 0.375, "formation_energy_eV_per_atom": -0.409, "structure_is_from": "the Materials Project"}], "energy_above_that_mixture_meV_per_atom": -14}, "measured": ["Measured at an unlisted temperature: a = 3.657 Å (Atti della Accademia Nazionale dei Lincei, Classe di Fisiche, Matematiche e Naturali, Rendiconti 29, 62, 1960; COD 1538168). The relaxed volume is 1.0% larger.", "The measured magnetic order is antiferromagnetic, at 4.2 K, by neutron diffraction (Buschow et al., Journal of Applied Physics, 1975). The calculation holds the 4f electrons of Nd in the core, and so leaves out their moments.", "The measured ordered moment of its Nd atoms is 2.52 μB, at 4.2 K, by neutron diffraction, on a single crystal (Fujii et al., Journal of Magnetism and Magnetic Materials, 1987). The calculation holds the 4f electrons of Nd in the core, and so leaves out their moments.", "The measured Néel temperature is 70 K, by neutron diffraction, on a single crystal (Fujii et al., Journal of Magnetism and Magnetic Materials, 1987). The calculation holds the 4f electrons of Nd in the core, and so leaves out their moments.", "A real order can be non-collinear, or repeat over a longer distance than any of the few arrangements that are calculated.", "An ordered moment that is measured by neutrons includes the orbital part, and in an antiferromagnet is lowered by zero-point fluctuations of the spins, while a calculated one is the spin within a sphere.", "Measured: volume 24.45 Å³/atom (diffraction)."], "notes_on_the_results": {"notes": ["The relaxed crystal is itself among the listed phases, one from the Materials Project, and the Materials Project or the COD lists a sample in its space group.", "No lower state came from starting with parallel or opposed spins."]}, "run_times": {"relaxation_and_ground_state": ["The learned potential PET-OMat, first guess at the structure, which DFT may not use (2 atoms): 9 s on 4 vCPUs (Intel Xeon).", "Our DFT code, r²SCAN single point, 11 runs: from 4 s (2 atoms, 1,024 k-points, light settings) to 9 s (4 atoms, 512 k-points, spin-polarised, light settings) on 4 vCPUs (AMD EPYC), summing to 72 s.", "Our DFT code, r²SCAN relaxation, 2 runs (2 atoms): 7 s (2,048 k-points, 4 steps) and 9 s (4,394 k-points, 5 steps) on 4 vCPUs (AMD EPYC).", "Our DFT code, r²SCAN single point with band energies (2 atoms, 864 k-points, bands at 176 k-points): 8 s on 4 vCPUs (AMD EPYC).", "Together these used 7.0 vCPU-minutes."]}}